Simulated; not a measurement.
{"formula": "Na2Pd(SO4)2", "space_group": "P-1", "property": "refractive index and optical absorption", "method": {"name": "r²SCAN by independent particles, moved to HSE06's gap, without excitons, local fields, phonons or spin–orbit coupling", "program": "dft", "known_error": "In our tests on 54 crystals with direct gaps over 1.2 eV, it missed the refractive index measured below the gap by 3% on average, while Abbe numbers were about a quarter too high, and absorption near the edge was often only half the measured."}, "notes": ["If this gap lies between the filled and the empty d levels of Pd, excitations within that shell can absorb light far below it.", "The onsets share the error of HSE06's gap. We have no test on such crystals, and in our tests on nine compounds of Pd, Pt or Ir without moments, none an oxide, fluoride or chloride, HSE06 missed the measured gap by 0.3 eV on average, either way.", "Coordinates of k are in the reciprocal axes of the conventional cell.", "The remaining notes are on the crystal's structure and ground state.", "In our tests on compounds of Rh, Ir, Pd, Pt or Au with oxygen or a halogen, the gap in r²SCAN was typically 30 to 50% narrower than HSE06's, which may itself be too wide."], "caution": "Some of these results are doubtful; see the notes after them.", "values": {"refractive_index_at_long_wavelengths": 1.66, "electronic_permittivity": 2.76, "refractive_index_at_589_nm": 1.69, "refractive_index_at_589_nm_by_polarisation": {"at 20° from c": 1.56, "at 28° from b": 1.73, "at 25° from a": 1.77}, "birefringence_at_long_wavelengths": 0.177, "birefringence_at_589_nm": 0.21, "abbe_number": 29, "onset_of_direct_absorption_at_1_per_μm_eV": 4.0, "onset_above_band_gap_eV": 0.21, "onset_of_direct_absorption_at_10_per_μm_eV": 4.1, "direct_absorption_at_589_nm_per_μm": 0, "efficiency_of_an_ideal_solar_cell_0.5_μm_thick_by_direct_absorption_percent": 0.1}, "structure": {"cell": {"a": 4.789, "b": 5.903, "c": 6.875, "alpha": 75.34, "beta": 87.02, "gamma": 70.38}, "sites": [["Na", "2i", 0.3148, 0.2783, 0.3081], ["Pd", "1a", 0, 0, 0], ["S", "2i", 0.3796, 0.3114, 0.7843], ["O", "2i", 0.216, 0.5691, 0.6863], ["O", "2i", 0.2417, 0.2267, 0.9809], ["O", "2i", 0.3189, 0.6918, 0.1553], ["O", "2i", 0.4059, 0.1416, 0.6578]], "relaxed_in": "r²SCAN", "starting_structure": "a calculated one from the Open Quantum Materials Database"}, "ground_state": {"method": "r²SCAN", "program": "dft", "energy_above_hull_meV_per_atom": 0, "magnetic_order": "none"}, "notes_on_the_results": {"notes": ["Every transition is moved up by 1.68 eV, which makes the least direct gap 3.79 eV, as in HSE06. That is also its band gap.", "The transition across r²SCAN's least direct gap, at the zone-boundary point k = (0.5, 0.5, 0), is forbidden or nearly so: its Kane energy 2|p|²/m is under 0.01 eV. No transition at that point up to 3.0 eV higher has a mean Kane energy of 1 eV.", "Some polarisation reaches 1 per μm at 3.86 eV, but from 4.82 to 5.11 eV none does, and only at 5.32 eV do they all. The first polarisation lies at 5° from a and the last at 21° from c, 87° apart. In between, the strongest absorption falls back to 0.00 per μm, at 4.97 eV.", "Up to 11 eV, the mean ε₂, smoothed by 0.1 eV, has 5 peaks, of which the lowest in energy and the most prominent are 0.92 at 4.2 eV, 2.9 at 5.4 eV, 1.9 at 7.1 eV and 1.0 at 8.1 eV.", "A weaker band lies below the main absorption, and the onset at 1 per μm may be either's."]}, "run_times": {"this_property": ["HSE06 single point with band energies (13 atoms, 60 k-points, bands at 8 k-points): 14 s on 16 vCPUs (AMD EPYC).", "r²SCAN single point with independent-particle optics (13 atoms, 112 k-points, 92 bands, k·p interpolation between the k-points): 68 s on 4 vCPUs (Intel Xeon).", "r²SCAN single point with independent-particle optics (13 atoms, 112 k-points, 1 k-point for the optics, 24 empty bands): 30 s on 4 vCPUs (Intel Xeon).", "Together these used 10 vCPU-minutes."]}}